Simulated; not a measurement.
{"material": "Ti₂Pd on SiGe(110)", "family": "metallic compounds on silicon and germanium", "design": {"semiconductor": "SiGe", "face": "(110)", "contact": "Ti2Pd"}, "name": "Ti₂Pd on SiGe(110)", "semiconductor": "SiGe", "semiconductor_face": "(110)", "contact": "Ti2Pd", "contact_structure": "relaxed from COD 1522585", "contact_space_group": "I4/mmm", "spin": "none, so any magnetic order is left out", "terminating_element": null, "segregated_element": null, "method": "Periodic cells of alternating semiconductor and contact, each with two interfaces and its own orientation of the contact, which takes the strain. The learned potential PET-MAD chose each cell's endings and arrangement. Our DFT code then relaxed all but the semiconductor's middle in r²SCAN (PAW, 480 eV). A barrier joins r²SCAN's Fermi level to the bulk's HSE06 band edges through the electrostatic potential in that middle, with spin–orbit coupling in the valence edge. It and the interface energy are means of the cell's two interfaces. The interface energy is against the bulk semiconductor and the strained contact, whose strain energy is the learned potential's, at the chemical potentials given, which are in the middle of any range that is left free, and against the pure element for any added atoms. That with no reservoir has each cell at the potentials that favour it least, of those that the two crystals allow. A relaxation has settled once its forces are under 0.12 eV/Å and the next step promises under 0.03 eV, or once they are under 0.35 eV/Å and two steps have gained under 0.03 eV.", "check_against_measurements": {"summary": "This method failed its comparison with measurements on such contacts. Against published barriers of 12 compound contacts on Si and Ge, half of them sputtered nitrides and most with one reading, it was 0.30 eV off (root mean square). The difference between two contacts was 0.36 eV off, which is worse than the 0.26 eV of predicting none, and had the right sign in only 7 of 18 pairs that differ by 0.2 eV or more. Three of the nitrides, including the worst miss, had an amorphous layer at the interface, which the calculation lacks, but it fails without them too. SiGe and interface energies are unchecked. So these values are this method's, and aren't known to be a real contact's.", "properties": {}}, "notes": ["every interface is clean and at 0 K; the search lets the outer 3 to 4 Å of each crystal mix, which for a reactive metal can take up most or all of the contact, as that may be only 11 Å thick", "the search is short and can miss the lowest arrangement, and the barriers have no image lowering or band bending", "the k-mesh is shifted to leave out the zone's centre, so states at a band's very edge aren't sampled; a negative barrier means that the Fermi level lies in the band, and its size is rough", "VASP supplied the band edges' small steps from the k-mesh to the true extrema, and the spin–orbit shift", "SiGe is an ordered crystal, which stands for the alloy with equal parts"], "caution": "Some of these results are doubtful; see the notes after them.", "electron_barrier_eV": 0.61, "hole_barrier_eV": 0.43, "hse06_band_gap_eV": 1.03, "interface_energy_J_per_m2": 0.03, "interface_energy_with_no_reservoir_J_per_m2": 0.17, "values_are": "means over the cells", "cells_without_a_result": 0, "barrier_standard_error_eV": 0.08, "barrier_standard_error_is": "from the difference between a cell's two interfaces", "chemical_potentials_against_the_elements_eV": {"Si": 0.01, "Ge": 0.01, "Ti": -0.35, "Pd": -0.71}, "cells": [{"contact_face": "(001)", "contact_strains_percent": [3.2, -2.7], "area_angstrom2": 87.0, "formula": "Ge60Pd27Si57Ti56", "electron_barrier_eV": 0.52, "hole_barrier_eV": 0.52, "interface_energy_J_per_m2": -0.13, "rough_electron_barriers_at_the_semiconductors_upper_and_lower_faces_from_the_field_in_its_middle_eV": [0.34, 0.69], "k_mesh": [4, 2, 1], "largest_force_eV_per_angstrom": 0.118, "relaxation_settled": true, "thickest_mixed_layer_angstrom": 3.5, "contact_atoms": 83, "contact_atoms_over_3.6_angstrom_from_the_semiconductors": 40, "structure_from_the_learned_potential": {"lattice_angstrom": [[3.921, 5.545, 0.0], [-11.762, 5.545, 0.0], [4.825, -3.993, 42.674]], "species": ["Ti", "Ti", "Ti", "Ti", "Ti", "Ti", "Ti", "Ti", "Ti", "Pd", "Pd", "Pd", "Pd", "Pd", "Pd", "Pd", "Pd", "Pd", "Si", "Si", "Si", "Ti", "Ge", "Ti", "Ti", "Ti", "Si", "Ti", "Ti", "Ge", "Ti", "Si", "Ge", "Ti", "Ge", "Ti", "Si", "Si", "Ti", "Ge", "Ge", "Ge", "Ge", "Si", "Ge", "Ge", "Ge", "Si", "Si", "Ge", "Si", "Ge", "Si", "Si", "Ge", "Si", "Si", "Ge", "Si", "Ge", "Ge", "Si", "Si", "Si", "Si", "Ge", "Ge", "Ge", "Ge", "Si", "Si", "Si", "Si", "Ge", "Ge", "Ge", "Ge", "Si", "Si", "Si", "Si", "Ge", "Ge", "Ge", "Ge", "Si", "Si", "Si", "Si", "Ge", "Ge", "Ge", "Ge", "Si", "Si", "Si", "Si", "Ge", "Ge", "Ge", "Ge", "Si", "Si", "Si", "Si", "Ge", "Ge", "Ge", "Ge", "Si", "Si", "Si", "Si", "Ge", "Ge", "Ge", "Ge", "Ge", "Ge", "Si", "Ge", "Si", "Si", "Si", "Ge", "Si", "Ge", "Ge", "Si", "Si", "Ge", "Ge", "Si", "Ge", "Ge", "Ge", "Ge", "Ti", "Si", "Si", "Si", "Ti", "Ti", "Si", "Ge", "Ti", "Ti", "Si", "Ti", "Ti", "Ti", "Ti", "Ti", "Ge", "Ge", "Pd", "Pd", "Pd", "Pd", "Pd", "Pd", "Pd", "Pd", "Pd", "Ti", "Ti", "Ti", "Ti", "Ti", "Ti", "Ti", "Ti", "Ti", "Ti", "Ti", "Ti", "Ti", "Ti", "Ti", "Ti", "Ti", "Ti", "Pd", "Pd", "Pd", "Pd", "Pd", "Pd", "Pd", "Pd", "Pd", "Ti", "Ti", "Ti", "Ti", "Ti", "Ti", "Ti", "Ti", "Ti"], "cartesian_positions_angstrom": [[-1.001, 1.485, -18.571], [-0.566, 4.4, -18.579], [-9.768, 6.308, -18.56], [-3.567, 5.17, -18.572], [-3.095, 8.147, -18.548], [-6.214, 8.779, -18.477], [-6.646, 5.738, -18.515], [2.373, 3.808, -18.449], [-0.062, 7.565, -18.444], [-8.071, 7.525, -17.042], [-7.644, 10.851, -16.998], [-5.269, 3.999, -17.022], [-1.815, 6.296, -16.94], [-2.315, 3.478, -16.877], [1.014, 5.506, -16.882], [-4.747, 6.914, -16.853], [-8.198, 4.201, -16.847], [0.803, 2.476, -16.289], [-1.39, 1.47, -15.857], [-9.503, 5.967, -15.723], [-3.887, 2.19, -15.441], [-6.499, 8.9, -15.403], [2.668, 3.99, -15.363], [-6.634, 5.717, -15.338], [-2.752, 8.164, -15.184], [-3.911, 4.929, -14.714], [-1.523, 5.998, -14.452], [-1.58, 3.351, -14.058], [0.177, 0.488, -14.053], [-4.956, 7.283, -14.081], [1.043, 5.549, -13.97], [0.953, 2.964, -13.735], [-7.771, 7.216, -13.678], [-8.652, 4.664, -13.675], [-6.027, 4.159, -13.261], [-4.235, 2.273, -12.887], [-7.035, 9.373, -12.871], [-9.778, 6.811, -12.403], [-2.99, 7.289, -12.376], [-1.625, 1.629, -12.197], [-3.296, 4.628, -12.115], [-0.79, 5.195, -12.051], [2.719, 4.625, -11.875], [-5.462, 8.113, -11.726], [-7.556, 4.111, -11.338], [-9.873, 6.756, -9.95], [-1.888, 7.202, -9.904], [-3.76, 5.623, -9.906], [-7.979, 10.97, -9.787], [-1.987, 1.36, -9.747], [-0.09, 5.629, -9.767], [-5.807, 6.903, -9.697], [-7.811, 5.59, -9.583], [-9.857, 8.238, -7.978], [-3.873, 4.232, -7.897], [-5.845, 2.857, -7.848], [-1.966, 2.814, -7.863], [0.0, 4.154, -7.886], [-5.841, 8.33, -7.784], [-7.877, 9.596, -7.85], [-7.817, 4.178, -7.691], [-7.858, 5.597, -5.81], [-3.884, 5.567, -5.896], [-0.029, -0.038, -5.91], [0.014, 5.528, -5.9], [-5.862, 6.924, -5.855], [-1.918, 6.956, -5.91], [-9.847, 6.932, -5.924], [-1.963, 1.392, -5.905], [-5.881, 8.317, -3.921], [-5.881, 2.772, -3.921], [1.96, 2.772, -3.921], [-1.96, 2.772, -3.921], [-7.841, 4.158, -3.921], [-3.921, 4.158, -3.921], [-7.841, 9.703, -3.921], [0.0, 4.158, -3.921], [-7.841, 5.545, -1.96], [-3.921, 5.545, -1.96], [0.0, 0.0, -1.96], [0.0, 5.545, -1.96], [-5.881, 6.931, -1.96], [-1.96, 6.931, -1.96], [-9.802, 6.931, -1.96], [-1.96, 1.386, -1.96], [-5.881, 8.317, 0.0], [-5.881, 2.772, 0.0], [1.96, 2.772, 0.0], [-1.96, 2.772, 0.0], [-7.841, 4.158, 0.0], [-3.921, 4.158, 0.0], [-7.841, 9.703, 0.0], [0.0, 4.158, 0.0], [-7.841, 5.545, 1.96], [-3.921, 5.545, 1.96], [0.0, 0.0, 1.96], [0.0, 5.545, 1.96], [-5.881, 6.931, 1.96], [-1.96, 6.931, 1.96], [-9.802, 6.931, 1.96], [-1.96, 1.386, 1.96], [-5.881, 8.317, 3.921], [-5.881, 2.772, 3.921], [1.96, 2.772, 3.921], [-1.96, 2.772, 3.921], [-7.841, 4.158, 3.921], [-3.921, 4.158, 3.921], [-7.841, 9.703, 3.921], [0.0, 4.158, 3.921], [-7.854, 5.527, 5.934], [-3.925, 5.539, 5.893], [-0.0, 0.008, 5.865], [0.002, 5.547, 5.866], [-5.889, 6.921, 5.878], [-1.966, 6.92, 5.865], [-9.798, 6.939, 5.907], [-1.96, 1.387, 5.885], [-7.856, 9.663, 7.79], [-3.924, 4.119, 7.838], [-5.898, 2.77, 7.807], [-0.009, 4.191, 7.838], [-1.949, 2.791, 7.836], [-5.862, 8.313, 7.836], [-9.83, 8.31, 7.899], [-7.83, 4.164, 7.942], [3.865, 5.572, 9.696], [-5.857, 6.837, 9.708], [-2.028, 6.988, 9.769], [-0.056, 5.591, 9.783], [-3.879, 5.479, 9.82], [-2.049, 1.45, 9.812], [-9.767, 6.863, 9.845], [-7.803, 5.378, 10.065], [-7.787, 9.574, 11.512], [0.055, 4.04, 11.557], [-2.45, 8.521, 11.69], [-5.522, 8.184, 11.734], [-0.091, 1.48, 11.93], [-3.438, 4.76, 12.034], [-2.514, 2.497, 12.022], [-9.453, 7.832, 12.071], [-5.995, 5.485, 12.196], [-9.116, 5.178, 12.347], [-2.271, 6.574, 13.275], [0.147, 6.125, 13.317], [-7.408, 8.001, 13.656], [-4.495, 3.074, 13.669], [-7.762, 10.638, 13.717], [-1.535, 4.156, 13.762], [1.622, 4.11, 13.82], [-4.077, 8.363, 13.914], [-1.599, 1.522, 14.228], [-10.164, 6.984, 14.32], [-7.633, 5.519, 14.474], [-4.558, 5.678, 14.48], [-5.881, 9.97, 15.16], [-2.483, 6.623, 15.691], [-6.086, 3.977, 15.804], [-5.994, 7.303, 15.869], [0.383, 5.973, 15.903], [-0.042, 3.006, 15.916], [-3.03, 3.48, 15.939], [3.368, 5.458, 16.065], [-8.798, 8.11, 16.103], [-4.073, 8.478, 17.247], [-7.634, 5.944, 17.337], [-4.425, 5.404, 17.339], [-0.927, 7.827, 17.42], [-1.823, 1.728, 17.507], [-1.387, 4.792, 17.467], [-10.525, 6.666, 17.514], [1.63, 4.228, 17.554], [-6.972, 9.201, 17.506], [3.432, 5.449, 19.24], [-8.758, 7.881, 19.176], [-9.183, 4.784, 19.235], [0.323, 6.032, 19.229], [-0.1, 2.976, 19.247], [-2.746, 6.668, 19.094], [-3.182, 3.583, 19.172], [-5.75, 7.216, 19.06], [-6.221, 4.156, 19.069], [-1.879, 1.751, 20.832], [1.714, 4.178, 20.823], [-10.496, 6.709, 20.831], [-1.004, 7.842, 20.801], [-1.498, 4.855, 20.808], [-4.025, 8.413, 20.806], [-4.471, 5.442, 20.748], [-6.997, 9.054, 20.772], [-7.445, 6.063, 20.792], [3.438, 5.43, 22.422], [-8.732, 7.897, 22.427], [-9.239, 4.804, 22.395], [0.333, 6.006, 22.44], [-0.099, 2.99, 22.404], [-2.769, 6.62, 22.484], [-3.177, 3.576, 22.457], [-5.751, 7.244, 22.463], [-6.192, 4.164, 22.321]]}, "structure_relaxed_in_r2scan": {"lattice_angstrom": [[3.921, 5.545, 0.0], [-11.762, 5.545, 0.0], [4.83, -3.99, 42.681]], "species": ["Ti", "Ti", "Ti", "Ti", "Ti", "Ti", "Ti", "Ti", "Ti", "Pd", "Pd", "Pd", "Pd", "Pd", "Pd", "Pd", "Pd", "Pd", "Si", "Si", "Si", "Ti", "Ge", "Ti", "Ti", "Ti", "Si", "Ti", "Ti", "Ge", "Ti", "Si", "Ge", "Ti", "Ge", "Ti", "Si", "Si", "Ti", "Ge", "Ge", "Ge", "Ge", "Si", "Ge", "Ge", "Ge", "Si", "Si", "Ge", "Si", "Ge", "Si", "Si", "Ge", "Si", "Si", "Ge", "Si", "Ge", "Ge", "Si", "Si", "Si", "Si", "Ge", "Ge", "Ge", "Ge", "Si", "Si", "Si", "Si", "Ge", "Ge", "Ge", "Ge", "Si", "Si", "Si", "Si", "Ge", "Ge", "Ge", "Ge", "Si", "Si", "Si", "Si", "Ge", "Ge", "Ge", "Ge", "Si", "Si", "Si", "Si", "Ge", "Ge", "Ge", "Ge", "Si", "Si", "Si", "Si", "Ge", "Ge", "Ge", "Ge", "Si", "Si", "Si", "Si", "Ge", "Ge", "Ge", "Ge", "Ge", "Ge", "Si", "Ge", "Si", "Si", "Si", "Ge", "Si", "Ge", "Ge", "Si", "Si", "Ge", "Ge", "Si", "Ge", "Ge", "Ge", "Ge", "Ti", "Si", "Si", "Si", "Ti", "Ti", "Si", "Ge", "Ti", "Ti", "Si", "Ti", "Ti", "Ti", "Ti", "Ti", "Ge", "Ge", "Pd", "Pd", "Pd", "Pd", "Pd", "Pd", "Pd", "Pd", "Pd", "Ti", "Ti", "Ti", "Ti", "Ti", "Ti", "Ti", "Ti", "Ti", "Ti", "Ti", "Ti", "Ti", "Ti", "Ti", "Ti", "Ti", "Ti", "Pd", "Pd", "Pd", "Pd", "Pd", "Pd", "Pd", "Pd", "Pd", "Ti", "Ti", "Ti", "Ti", "Ti", "Ti", "Ti", "Ti", "Ti"], "cartesian_positions_angstrom": [[-1.009, 1.454, -18.551], [-0.574, 4.429, -18.587], [-9.771, 6.327, -18.566], [-3.588, 5.15, -18.573], [-3.127, 8.164, -18.555], [-6.219, 8.768, -18.481], [-6.649, 5.747, -18.491], [2.378, 3.823, -18.474], [-0.08, 7.56, -18.473], [-8.128, 7.556, -16.996], [-7.638, 10.841, -17.015], [-5.25, 3.958, -17.012], [-1.817, 6.318, -16.965], [-2.297, 3.451, -16.911], [0.997, 5.485, -16.9], [-4.683, 6.894, -16.836], [-8.206, 4.201, -16.824], [0.776, 2.478, -16.253], [-1.438, 1.458, -15.822], [-9.52, 5.947, -15.717], [-3.891, 2.212, -15.424], [-6.476, 8.837, -15.423], [2.652, 4.01, -15.376], [-6.617, 5.729, -15.332], [-2.761, 8.171, -15.19], [-3.914, 4.918, -14.691], [-1.506, 5.986, -14.483], [-1.574, 3.366, -14.03], [0.168, 0.468, -14.04], [-4.931, 7.267, -14.032], [1.019, 5.524, -13.97], [0.956, 2.949, -13.721], [-7.867, 7.204, -13.738], [-8.681, 4.632, -13.628], [-6.047, 4.172, -13.271], [-4.266, 2.238, -12.862], [-7.061, 9.331, -12.92], [-9.799, 6.755, -12.39], [-2.96, 7.24, -12.328], [-1.614, 1.65, -12.174], [-3.316, 4.6, -12.11], [-0.795, 5.216, -12.042], [2.758, 4.643, -11.886], [-5.439, 8.185, -11.712], [-7.46, 4.07, -11.282], [-9.858, 6.773, -9.944], [-1.885, 7.174, -9.87], [-3.767, 5.594, -9.895], [-7.966, 10.97, -9.785], [-1.984, 1.352, -9.725], [-0.085, 5.596, -9.748], [-5.784, 6.935, -9.702], [-7.788, 5.611, -9.583], [-9.836, 8.244, -7.956], [-3.888, 4.22, -7.874], [-5.861, 2.852, -7.83], [-1.97, 2.813, -7.847], [0.008, 4.141, -7.861], [-5.831, 8.341, -7.774], [-7.863, 9.603, -7.846], [-7.813, 4.198, -7.688], [-7.852, 5.598, -5.805], [-3.891, 5.57, -5.888], [-0.022, -0.036, -5.91], [0.013, 5.527, -5.896], [-5.86, 6.931, -5.851], [-1.922, 6.952, -5.9], [-9.838, 6.931, -5.919], [-1.962, 1.39, -5.902], [-5.881, 8.317, -3.921], [-5.881, 2.772, -3.921], [1.96, 2.772, -3.921], [-1.96, 2.772, -3.921], [-7.841, 4.158, -3.921], [-3.921, 4.158, -3.921], [-7.841, 9.703, -3.921], [0.0, 4.158, -3.921], [-7.841, 5.545, -1.96], [-3.921, 5.545, -1.96], [0.0, 0.0, -1.96], [0.0, 5.545, -1.96], [-5.881, 6.931, -1.96], [-1.96, 6.931, -1.96], [-9.802, 6.931, -1.96], [-1.96, 1.386, -1.96], [-5.881, 8.317, 0.0], [-5.881, 2.772, 0.0], [1.96, 2.772, 0.0], [-1.96, 2.772, 0.0], [-7.841, 4.158, 0.0], [-3.921, 4.158, 0.0], [-7.841, 9.703, 0.0], [0.0, 4.158, 0.0], [-7.841, 5.545, 1.96], [-3.921, 5.545, 1.96], [0.0, 0.0, 1.96], [0.0, 5.545, 1.96], [-5.881, 6.931, 1.96], [-1.96, 6.931, 1.96], [-9.802, 6.931, 1.96], [-1.96, 1.386, 1.96], [-5.881, 8.317, 3.921], [-5.881, 2.772, 3.921], [1.96, 2.772, 3.921], [-1.96, 2.772, 3.921], [-7.841, 4.158, 3.921], [-3.921, 4.158, 3.921], [-7.841, 9.703, 3.921], [0.0, 4.158, 3.921], [-7.848, 5.527, 5.927], [-3.924, 5.536, 5.895], [-0.002, 0.006, 5.86], [-0.003, 5.547, 5.863], [-5.885, 6.924, 5.876], [-1.967, 6.927, 5.867], [-9.798, 6.931, 5.896], [-1.961, 1.386, 5.885], [-7.85, 9.657, 7.778], [-3.928, 4.128, 7.848], [-5.895, 2.77, 7.807], [-0.015, 4.19, 7.827], [-1.956, 2.785, 7.837], [-5.849, 8.313, 7.831], [-9.835, 8.311, 7.873], [-7.824, 4.178, 7.939], [3.858, 5.554, 9.679], [-5.89, 6.843, 9.711], [-2.035, 6.987, 9.778], [-0.06, 5.578, 9.777], [-3.9, 5.483, 9.831], [-2.046, 1.457, 9.827], [-9.772, 6.879, 9.832], [-7.813, 5.361, 10.07], [-7.8, 9.593, 11.514], [0.018, 4.012, 11.539], [-2.428, 8.521, 11.661], [-5.49, 8.171, 11.729], [-0.024, 1.465, 11.931], [-3.452, 4.728, 12.043], [-2.455, 2.512, 12.008], [-9.348, 7.764, 12.08], [-6.017, 5.501, 12.172], [-9.185, 5.178, 12.336], [-2.235, 6.552, 13.254], [0.18, 6.13, 13.318], [-7.329, 8.018, 13.667], [-4.42, 3.016, 13.685], [-7.795, 10.624, 13.734], [-1.529, 4.166, 13.759], [1.584, 4.042, 13.72], [-4.007, 8.367, 13.836], [-1.559, 1.56, 14.225], [-10.154, 6.954, 14.332], [-7.657, 5.521, 14.449], [-4.555, 5.666, 14.451], [-5.899, 9.973, 15.197], [-2.494, 6.604, 15.691], [-6.051, 3.976, 15.773], [-5.944, 7.285, 15.877], [0.351, 5.97, 15.885], [-0.048, 3.047, 15.883], [-3.068, 3.558, 15.945], [3.348, 5.424, 16.058], [-8.805, 8.126, 16.071], [-4.054, 8.498, 17.242], [-7.619, 5.972, 17.344], [-4.419, 5.415, 17.383], [-0.935, 7.84, 17.408], [-1.833, 1.742, 17.472], [-1.384, 4.803, 17.487], [-10.552, 6.656, 17.496], [1.609, 4.224, 17.55], [-6.987, 9.171, 17.498], [3.396, 5.449, 19.212], [-8.787, 7.883, 19.173], [-9.2, 4.775, 19.219], [0.329, 6.061, 19.215], [-0.099, 2.958, 19.225], [-2.727, 6.681, 19.112], [-3.162, 3.58, 19.163], [-5.752, 7.23, 19.082], [-6.218, 4.162, 19.067], [-1.872, 1.745, 20.83], [1.679, 4.194, 20.81], [-10.514, 6.652, 20.804], [-0.988, 7.874, 20.805], [-1.448, 4.842, 20.816], [-4.017, 8.443, 20.797], [-4.463, 5.417, 20.731], [-7.04, 9.112, 20.784], [-7.473, 6.041, 20.773], [3.412, 5.434, 22.444], [-8.773, 7.904, 22.43], [-9.245, 4.804, 22.416], [0.34, 6.029, 22.465], [-0.101, 2.977, 22.412], [-2.741, 6.611, 22.462], [-3.162, 3.577, 22.462], [-5.766, 7.263, 22.436], [-6.197, 4.179, 22.325]]}}, {"contact_face": "(001)", "contact_strains_percent": [3.2, -2.7], "area_angstrom2": 87.0, "formula": "Ge52Pd27Si52Ti45", "electron_barrier_eV": 0.61, "hole_barrier_eV": 0.43, "interface_energy_J_per_m2": 0.08, "rough_electron_barriers_at_the_semiconductors_upper_and_lower_faces_from_the_field_in_its_middle_eV": [0.67, 0.54], "k_mesh": [4, 4, 1], "largest_force_eV_per_angstrom": 0.074, "relaxation_settled": true, "thickest_mixed_layer_angstrom": 2.2, "contact_atoms": 72, "contact_atoms_over_3.6_angstrom_from_the_semiconductors": 30, "structure_from_the_learned_potential": {"lattice_angstrom": [[7.841, 5.545, 0.0], [-7.841, 5.545, 0.0], [3.98, -0.06, 37.853]], "species": ["Ti", "Ti", "Ti", "Ti", "Ti", "Ti", "Ti", "Ti", "Ti", "Pd", "Pd", "Pd", "Pd", "Pd", "Pd", "Pd", "Pd", "Pd", "Si", "Ge", "Si", "Si", "Si", "Ti", "Ti", "Ge", "Ti", "Ti", "Ti", "Ti", "Ge", "Ti", "Ti", "Ge", "Ti", "Ge", "Ge", "Si", "Si", "Ge", "Si", "Ge", "Si", "Si", "Si", "Ge", "Si", "Si", "Ge", "Ge", "Ge", "Si", "Si", "Si", "Si", "Ge", "Ge", "Ge", "Ge", "Si", "Si", "Si", "Si", "Ge", "Ge", "Ge", "Ge", "Si", "Si", "Si", "Si", "Ge", "Ge", "Ge", "Ge", "Si", "Si", "Si", "Si", "Ge", "Ge", "Ge", "Ge", "Si", "Si", "Si", "Si", "Ge", "Ge", "Ge", "Ge", "Si", "Si", "Si", "Si", "Ge", "Ge", "Ge", "Ge", "Si", "Si", "Si", "Si", "Ge", "Ge", "Ge", "Ge", "Ge", "Si", "Ge", "Ge", "Ge", "Si", "Si", "Si", "Si", "Si", "Ge", "Ge", "Si", "Ge", "Si", "Ge", "Ge", "Ge", "Si", "Ge", "Ge", "Si", "Si", "Si", "Pd", "Pd", "Pd", "Pd", "Pd", "Pd", "Pd", "Pd", "Pd", "Ti", "Ti", "Ti", "Ti", "Ti", "Ti", "Ti", "Ti", "Ti", "Ti", "Ti", "Ti", "Ti", "Ti", "Ti", "Ti", "Ti", "Ti", "Pd", "Pd", "Pd", "Pd", "Pd", "Pd", "Pd", "Pd", "Pd", "Ti", "Ti", "Ti", "Ti", "Ti", "Ti", "Ti", "Ti", "Ti"], "cartesian_positions_angstrom": [[-0.075, 4.797, -16.219], [2.523, 2.791, -16.212], [1.465, 7.231, -16.228], [-1.054, 9.029, -16.191], [-4.569, 4.037, -16.199], [4.233, 5.205, -16.185], [-7.184, 5.868, -16.182], [-1.965, 2.265, -16.177], [-2.866, 6.63, -16.11], [0.263, 2.651, -14.801], [-0.723, 7.037, -14.663], [3.58, 7.332, -14.67], [6.368, 5.611, -14.639], [-5.16, 6.085, -14.622], [2.264, 4.742, -14.482], [-2.031, 4.554, -14.546], [-2.952, 8.787, -14.039], [0.942, 9.321, -13.799], [1.407, 6.784, -13.488], [-4.139, 3.951, -13.428], [0.467, 0.785, -13.273], [4.225, 5.51, -13.134], [-3.174, 6.508, -13.148], [-1.93, 2.206, -13.0], [2.402, 2.611, -12.788], [-0.013, 4.329, -12.861], [-0.747, 7.057, -11.975], [-5.489, 5.45, -11.789], [6.554, 5.207, -11.742], [3.227, 7.581, -11.685], [-3.234, 8.892, -11.44], [2.126, 5.021, -11.472], [-2.354, 4.617, -11.518], [0.774, 9.03, -11.229], [0.148, 2.299, -11.149], [-2.31, 1.976, -10.298], [2.404, 1.831, -9.999], [-0.113, 5.029, -10.107], [4.273, 5.428, -10.075], [1.474, 6.982, -9.846], [-7.454, 5.518, -9.855], [-2.112, 6.915, -9.818], [-4.001, 5.414, -9.706], [-1.992, 2.731, -7.962], [2.037, 2.895, -7.876], [4.016, 4.286, -7.892], [1.875, 8.23, -7.805], [-1.931, 8.33, -7.86], [0.036, 9.751, -7.831], [-0.04, 4.146, -7.858], [-3.985, 4.068, -7.76], [-3.931, 5.541, -5.871], [0.014, 0.035, -5.876], [-0.025, 5.522, -5.886], [3.948, 5.56, -5.875], [1.945, 6.879, -5.847], [-1.962, 6.937, -5.892], [5.889, 6.95, -5.924], [-5.856, 6.968, -5.929], [-1.96, 8.317, -3.921], [1.96, 2.772, -3.921], [1.96, 8.317, -3.921], [-1.96, 2.772, -3.921], [-3.921, 4.158, -3.921], [0.0, 9.703, -3.921], [0.0, 4.158, -3.921], [3.921, 4.158, -3.921], [0.0, 0.0, -1.96], [3.921, 5.545, -1.96], [-3.921, 5.545, -1.96], [0.0, 5.545, -1.96], [-1.96, 6.931, -1.96], [-5.881, 6.931, -1.96], [1.96, 6.931, -1.96], [5.881, 6.931, -1.96], [1.96, 2.772, 0.0], [-1.96, 2.772, 0.0], [-1.96, 8.317, 0.0], [1.96, 8.317, 0.0], [0.0, 9.703, 0.0], [3.921, 4.158, 0.0], [-3.921, 4.158, 0.0], [0.0, 4.158, 0.0], [3.921, 5.545, 1.96], [0.0, 5.545, 1.96], [-7.841, 5.545, 1.96], [-3.921, 5.545, 1.96], [-5.881, 6.931, 1.96], [5.881, 6.931, 1.96], [-1.96, 6.931, 1.96], [1.96, 6.931, 1.96], [-1.96, 2.772, 3.921], [1.96, 8.317, 3.921], [1.96, 2.772, 3.921], [-1.96, 8.317, 3.921], [3.921, 4.158, 3.921], [0.0, 4.158, 3.921], [0.0, 9.703, 3.921], [-3.921, 4.158, 3.921], [-0.007, 5.543, 5.892], [-3.925, 5.537, 5.894], [3.929, 5.567, 5.852], [-0.011, -0.012, 5.891], [5.885, 6.948, 5.904], [1.959, 6.938, 5.901], [-5.893, 6.913, 5.867], [-1.959, 6.929, 5.895], [3.93, 4.111, 7.74], [1.95, 2.815, 7.772], [0.022, 9.675, 7.852], [-0.029, 4.159, 7.864], [-3.933, 4.182, 7.887], [-1.996, 2.789, 7.886], [-1.945, 8.301, 7.875], [1.965, 8.295, 7.896], [3.863, 5.466, 9.661], [-7.784, 5.658, 9.694], [2.012, 1.496, 9.722], [5.82, 6.844, 9.764], [-3.909, 5.605, 9.835], [1.923, 6.862, 9.833], [-0.055, 5.476, 9.871], [-1.919, 6.996, 9.898], [-4.226, 4.374, 11.884], [3.703, 4.508, 11.848], [2.207, 7.919, 11.997], [0.204, 10.787, 12.019], [-0.338, 4.402, 12.042], [2.154, 2.286, 12.007], [-1.625, 8.054, 12.103], [5.703, 7.073, 12.155], [5.852, 4.76, 13.132], [0.009, 2.059, 13.13], [0.405, 8.715, 13.322], [-2.412, 3.582, 13.35], [3.642, 6.566, 13.362], [-5.596, 5.815, 13.404], [-3.678, 8.002, 13.413], [1.763, 4.287, 13.462], [-1.088, 6.225, 13.569], [2.936, 8.946, 14.681], [1.196, 6.505, 14.816], [-3.227, 5.848, 14.897], [0.206, 10.862, 15.011], [5.641, 7.033, 15.047], [-0.484, 3.997, 15.036], [3.867, 4.599, 15.102], [-1.511, 8.357, 15.082], [2.012, 2.206, 15.116], [5.984, 4.93, 16.84], [-0.131, 1.865, 16.828], [1.632, 4.393, 16.717], [0.793, 8.628, 16.586], [-5.35, 5.506, 16.633], [-3.628, 7.989, 16.772], [3.336, 6.858, 16.614], [-2.776, 3.715, 16.614], [-0.993, 6.16, 16.667], [-1.373, 8.252, 18.315], [0.406, 10.744, 18.323], [2.053, 2.198, 18.358], [1.167, 6.498, 18.306], [2.912, 8.967, 18.326], [-3.17, 5.853, 18.317], [3.752, 4.701, 18.352], [5.455, 7.142, 18.322], [-0.555, 4.048, 18.327], [6.015, 4.938, 19.924], [-0.139, 1.842, 19.98], [1.613, 4.364, 20.005], [0.768, 8.615, 19.884], [-5.34, 5.581, 19.951], [-3.587, 8.048, 19.967], [3.305, 6.831, 19.947], [-2.751, 3.719, 19.87], [-0.995, 6.144, 19.984]]}, "structure_relaxed_in_r2scan": {"lattice_angstrom": [[7.841, 5.545, 0.0], [-7.841, 5.545, 0.0], [3.989, -0.031, 37.867]], "species": ["Ti", "Ti", "Ti", "Ti", "Ti", "Ti", "Ti", "Ti", "Ti", "Pd", "Pd", "Pd", "Pd", "Pd", "Pd", "Pd", "Pd", "Pd", "Si", "Ge", "Si", "Si", "Si", "Ti", "Ti", "Ge", "Ti", "Ti", "Ti", "Ti", "Ge", "Ti", "Ti", "Ge", "Ti", "Ge", "Ge", "Si", "Si", "Ge", "Si", "Ge", "Si", "Si", "Si", "Ge", "Si", "Si", "Ge", "Ge", "Ge", "Si", "Si", "Si", "Si", "Ge", "Ge", "Ge", "Ge", "Si", "Si", "Si", "Si", "Ge", "Ge", "Ge", "Ge", "Si", "Si", "Si", "Si", "Ge", "Ge", "Ge", "Ge", "Si", "Si", "Si", "Si", "Ge", "Ge", "Ge", "Ge", "Si", "Si", "Si", "Si", "Ge", "Ge", "Ge", "Ge", "Si", "Si", "Si", "Si", "Ge", "Ge", "Ge", "Ge", "Si", "Si", "Si", "Si", "Ge", "Ge", "Ge", "Ge", "Ge", "Si", "Ge", "Ge", "Ge", "Si", "Si", "Si", "Si", "Si", "Ge", "Ge", "Si", "Ge", "Si", "Ge", "Ge", "Ge", "Si", "Ge", "Ge", "Si", "Si", "Si", "Pd", "Pd", "Pd", "Pd", "Pd", "Pd", "Pd", "Pd", "Pd", "Ti", "Ti", "Ti", "Ti", "Ti", "Ti", "Ti", "Ti", "Ti", "Ti", "Ti", "Ti", "Ti", "Ti", "Ti", "Ti", "Ti", "Ti", "Pd", "Pd", "Pd", "Pd", "Pd", "Pd", "Pd", "Pd", "Pd", "Ti", "Ti", "Ti", "Ti", "Ti", "Ti", "Ti", "Ti", "Ti"], "cartesian_positions_angstrom": [[-0.099, 4.764, -16.219], [2.504, 2.772, -16.195], [1.486, 7.202, -16.198], [-1.065, 9.012, -16.173], [-4.571, 4.049, -16.168], [4.211, 5.198, -16.184], [-7.188, 5.834, -16.186], [-1.963, 2.237, -16.208], [-2.858, 6.584, -16.101], [0.208, 2.612, -14.714], [-0.715, 6.997, -14.651], [3.596, 7.343, -14.654], [6.351, 5.616, -14.626], [-5.191, 6.08, -14.609], [2.255, 4.727, -14.466], [-2.05, 4.49, -14.588], [-2.923, 8.774, -14.033], [0.915, 9.279, -13.795], [1.445, 6.806, -13.467], [-4.125, 3.95, -13.356], [0.469, 0.716, -13.267], [4.208, 5.483, -13.159], [-3.192, 6.519, -13.106], [-1.965, 2.211, -12.98], [2.423, 2.616, -12.754], [0.016, 4.428, -12.954], [-0.692, 7.066, -11.948], [-5.452, 5.458, -11.788], [6.497, 5.235, -11.713], [3.288, 7.546, -11.629], [-3.226, 8.906, -11.42], [2.136, 5.009, -11.438], [-2.279, 4.66, -11.548], [0.796, 9.07, -11.233], [0.158, 2.356, -11.242], [-2.252, 2.002, -10.27], [2.361, 1.832, -10.01], [-0.121, 4.962, -10.052], [4.292, 5.429, -10.046], [1.386, 7.0, -9.875], [-7.472, 5.562, -9.877], [-2.097, 6.924, -9.821], [-3.982, 5.408, -9.714], [-1.992, 2.742, -7.916], [2.037, 2.878, -7.853], [4.007, 4.289, -7.887], [1.859, 8.244, -7.827], [-1.928, 8.342, -7.854], [0.027, 9.788, -7.854], [-0.03, 4.145, -7.802], [-3.988, 4.081, -7.765], [-3.93, 5.539, -5.865], [0.012, 0.034, -5.87], [-0.018, 5.537, -5.859], [3.939, 5.56, -5.866], [1.945, 6.895, -5.859], [-1.961, 6.938, -5.892], [5.883, 6.94, -5.906], [-5.854, 6.958, -5.915], [-1.96, 8.317, -3.921], [1.96, 2.772, -3.921], [1.96, 8.317, -3.921], [-1.96, 2.772, -3.921], [-3.921, 4.158, -3.921], [0.0, 9.703, -3.921], [0.0, 4.158, -3.921], [3.921, 4.158, -3.921], [0.0, 0.0, -1.96], [3.921, 5.545, -1.96], [-3.921, 5.545, -1.96], [0.0, 5.545, -1.96], [-1.96, 6.931, -1.96], [-5.881, 6.931, -1.96], [1.96, 6.931, -1.96], [5.881, 6.931, -1.96], [1.96, 2.772, 0.0], [-1.96, 2.772, 0.0], [-1.96, 8.317, 0.0], [1.96, 8.317, 0.0], [0.0, 9.703, 0.0], [3.921, 4.158, 0.0], [-3.921, 4.158, 0.0], [0.0, 4.158, 0.0], [3.921, 5.545, 1.96], [0.0, 5.545, 1.96], [-7.841, 5.545, 1.96], [-3.921, 5.545, 1.96], [-5.881, 6.931, 1.96], [5.881, 6.931, 1.96], [-1.96, 6.931, 1.96], [1.96, 6.931, 1.96], [-1.96, 2.772, 3.921], [1.96, 8.317, 3.921], [1.96, 2.772, 3.921], [-1.96, 8.317, 3.921], [3.921, 4.158, 3.921], [0.0, 4.158, 3.921], [0.0, 9.703, 3.921], [-3.921, 4.158, 3.921], [-0.006, 5.546, 5.88], [-3.924, 5.536, 5.889], [3.927, 5.568, 5.845], [-0.01, -0.012, 5.888], [5.883, 6.941, 5.896], [1.957, 6.936, 5.892], [-5.894, 6.906, 5.856], [-1.96, 6.924, 5.882], [3.928, 4.111, 7.722], [1.952, 2.812, 7.749], [0.014, 9.674, 7.847], [-0.024, 4.154, 7.833], [-3.93, 4.176, 7.874], [-1.989, 2.789, 7.867], [-1.95, 8.302, 7.847], [1.961, 8.296, 7.881], [3.874, 5.466, 9.64], [-7.793, 5.654, 9.696], [2.003, 1.49, 9.701], [5.815, 6.849, 9.765], [-3.918, 5.597, 9.818], [1.932, 6.866, 9.828], [-0.048, 5.471, 9.834], [-1.929, 6.996, 9.873], [-4.25, 4.374, 11.877], [3.772, 4.471, 11.812], [2.213, 7.918, 11.989], [0.206, 10.769, 12.034], [-0.319, 4.41, 12.001], [2.109, 2.325, 11.959], [-1.664, 8.043, 12.061], [5.698, 7.125, 12.157], [5.86, 4.793, 13.27], [0.008, 2.04, 13.246], [0.345, 8.669, 13.278], [-2.355, 3.654, 13.319], [3.628, 6.498, 13.321], [-5.573, 5.894, 13.371], [-3.696, 8.046, 13.415], [1.769, 4.271, 13.441], [-1.066, 6.223, 13.569], [2.936, 8.96, 14.659], [1.226, 6.521, 14.796], [-3.239, 5.862, 14.87], [0.261, 10.836, 14.976], [5.599, 7.081, 15.004], [-0.463, 4.035, 15.024], [3.828, 4.603, 15.109], [-1.518, 8.339, 15.071], [2.042, 2.22, 15.134], [5.989, 4.951, 16.773], [-0.133, 1.872, 16.773], [1.63, 4.408, 16.737], [0.795, 8.639, 16.589], [-5.347, 5.499, 16.643], [-3.621, 7.983, 16.785], [3.346, 6.869, 16.622], [-2.769, 3.726, 16.599], [-0.99, 6.176, 16.668], [-1.384, 8.296, 18.316], [0.377, 10.768, 18.307], [2.029, 2.218, 18.372], [1.173, 6.52, 18.312], [2.926, 8.957, 18.349], [-3.146, 5.828, 18.318], [3.788, 4.687, 18.35], [5.472, 7.146, 18.302], [-0.567, 4.042, 18.314], [6.011, 4.95, 19.946], [-0.142, 1.857, 19.991], [1.618, 4.376, 20.008], [0.758, 8.634, 19.897], [-5.35, 5.586, 19.954], [-3.583, 8.041, 19.994], [3.33, 6.827, 19.966], [-2.741, 3.717, 19.893], [-0.997, 6.162, 19.99]]}}, {"contact_face": "(001)", "contact_strains_percent": [-0.1, -5.8], "area_angstrom2": 108.7, "formula": "Ge69Pd38Si71Ti73", "electron_barrier_eV": 0.7, "hole_barrier_eV": 0.34, "interface_energy_J_per_m2": 0.13, "rough_electron_barriers_at_the_semiconductors_upper_and_lower_faces_from_the_field_in_its_middle_eV": [0.86, 0.53], "depth_of_the_deepest_atom_whose_bonding_differs_from_the_bulks_angstrom": 4.2, "k_mesh": [4, 2, 1], "largest_force_eV_per_angstrom": 0.252, "relaxation_settled": true, "thickest_mixed_layer_angstrom": 5.0, "contact_atoms": 111, "contact_atoms_over_3.6_angstrom_from_the_semiconductors": 57, "structure_from_the_learned_potential": {"lattice_angstrom": [[-7.841, 5.545, 0.0], [-3.921, -11.089, 0.0], [-3.807, -1.196, 42.427]], "species": ["Pd", "Pd", "Pd", "Pd", "Pd", "Pd", "Pd", "Pd", "Pd", "Pd", "Pd", "Pd", "Ge", "Si", "Ti", "Ti", "Ti", "Ti", "Ti", "Si", "Ti", "Ti", "Ti", "Si", "Si", "Ti", "Si", "Ge", "Ti", "Ti", "Ti", "Ge", "Si", "Ge", "Ge", "Pd", "Si", "Ge", "Ge", "Si", "Ge", "Ge", "Si", "Si", "Ge", "Si", "Ge", "Si", "Si", "Ge", "Si", "Si", "Ge", "Ge", "Si", "Ge", "Si", "Ge", "Si", "Si", "Ge", "Ge", "Ge", "Si", "Ge", "Si", "Si", "Si", "Si", "Si", "Si", "Ge", "Ge", "Ge", "Ge", "Ge", "Si", "Si", "Si", "Si", "Si", "Ge", "Ge", "Ge", "Ge", "Ge", "Si", "Si", "Si", "Si", "Si", "Ge", "Ge", "Ge", "Ge", "Ge", "Si", "Si", "Si", "Si", "Si", "Ge", "Ge", "Ge", "Ge", "Ge", "Si", "Si", "Si", "Si", "Si", "Ge", "Ge", "Ge", "Ge", "Ge", "Si", "Si", "Si", "Si", "Si", "Ge", "Ge", "Ge", "Ge", "Ge", "Si", "Si", "Si", "Si", "Si", "Ge", "Ge", "Ge", "Ge", "Ge", "Ge", "Ge", "Si", "Ge", "Si", "Ge", "Si", "Si", "Si", "Pd", "Ge", "Ge", "Si", "Si", "Si", "Ge", "Si", "Si", "Ti", "Ge", "Ge", "Ti", "Ti", "Si", "Ge", "Ge", "Ti", "Ge", "Ti", "Ge", "Si", "Ti", "Ti", "Ti", "Ti", "Ti", "Ti", "Ti", "Ti", "Si", "Si", "Ge", "Si", "Pd", "Pd", "Pd", "Pd", "Pd", "Pd", "Pd", "Pd", "Pd", "Pd", "Pd", "Pd", "Ti", "Ti", "Ti", "Ti", "Ti", "Ti", "Ti", "Ti", "Ti", "Ti", "Ti", "Ti", "Ti", "Ti", "Ti", "Ti", "Ti", "Ti", "Ti", "Ti", "Ti", "Ti", "Ti", "Ti", "Pd", "Pd", "Pd", "Pd", "Pd", "Pd", "Pd", "Pd", "Pd", "Pd", "Pd", "Pd", "Ti", "Ti", "Ti", "Ti", "Ti", "Ti", "Ti", "Ti", "Ti", "Ti", "Ti", "Ti", "Ti", "Ti", "Ti", "Ti", "Ti", "Ti", "Ti", "Ti", "Ti", "Ti", "Ti", "Ti"], "cartesian_positions_angstrom": [[-6.738, -4.147, -17.494], [-3.605, -5.22, -17.545], [-2.637, -2.476, -17.268], [-1.771, 0.363, -17.219], [-9.617, -3.365, -17.274], [-4.456, -8.053, -17.495], [-4.714, 1.274, -17.123], [-8.786, -0.548, -17.163], [-10.732, -6.085, -17.314], [-7.67, 2.201, -17.324], [-5.256, -1.575, -16.675], [-6.234, -6.505, -16.262], [-4.562, 3.83, -16.941], [-6.305, -8.832, -15.723], [-6.785, 0.249, -15.679], [-4.901, -4.237, -15.551], [-7.605, -2.605, -15.635], [-2.986, -6.789, -15.535], [-3.777, -9.696, -15.519], [-3.528, -2.213, -14.962], [-1.892, -4.139, -14.809], [-8.31, -5.281, -15.006], [-3.8, 0.224, -14.779], [-7.43, 2.517, -14.844], [-6.631, 4.67, -14.852], [-5.75, -6.791, -13.732], [-8.494, -0.743, -14.056], [-9.68, -3.128, -14.153], [-4.563, 3.04, -14.414], [-1.288, -1.256, -14.056], [-5.912, -1.527, -13.762], [-5.62, -9.718, -13.517], [-3.69, -5.315, -13.504], [-6.461, -4.125, -13.554], [-5.818, 1.027, -13.372], [-10.955, -4.966, -12.98], [-2.093, -3.053, -12.224], [-3.843, -1.324, -12.056], [-7.891, -6.764, -12.034], [-5.893, -8.234, -11.63], [-7.881, 4.052, -11.746], [-7.939, -1.393, -11.705], [-5.865, 2.756, -11.749], [-9.89, -2.855, -11.715], [-3.871, -6.853, -11.6], [-5.936, -2.792, -11.616], [-1.936, -4.068, -9.952], [-3.886, -0.072, -9.935], [-0.022, -0.077, -9.82], [-1.958, 1.348, -9.756], [-7.874, -5.565, -9.909], [-7.845, 0.063, -9.83], [-9.841, -4.218, -9.767], [-5.807, 1.348, -9.81], [-3.878, -5.469, -9.699], [-5.895, -4.192, -9.708], [-1.949, -2.768, -7.914], [-3.907, -1.39, -7.904], [-5.875, -8.314, -7.831], [-5.864, 2.746, -7.854], [-7.839, -6.938, -7.901], [-7.83, 4.14, -7.823], [-7.861, -1.343, -7.861], [-9.792, -2.78, -7.83], [-3.902, -6.93, -7.802], [-5.904, -2.736, -7.814], [-3.916, -0.016, -5.91], [-7.838, -5.555, -5.91], [0.005, -0.003, -5.878], [-3.916, -5.533, -5.864], [-7.848, 0.012, -5.88], [-5.883, -4.155, -5.875], [-5.87, 1.38, -5.881], [-1.961, -4.141, -5.914], [-1.96, 1.38, -5.876], [-9.792, -4.165, -5.874], [-5.881, -8.317, -3.921], [-5.881, -2.772, -3.921], [-9.802, -2.772, -3.921], [-1.96, -2.772, -3.921], [-5.881, 2.772, -3.921], [-3.921, -1.386, -3.921], [-7.841, -6.931, -3.921], [-7.841, 4.158, -3.921], [-3.921, -6.931, -3.921], [-7.841, -1.386, -3.921], [-3.921, -5.545, -1.96], [-3.921, 0.0, -1.96], [-7.841, 0.0, -1.96], [-11.762, -5.545, -1.96], [-7.841, -5.545, -1.96], [-1.96, 1.386, -1.96], [-5.881, -4.158, -1.96], [-9.802, -4.158, -1.96], [-1.96, -4.158, -1.96], [-5.881, 1.386, -1.96], [-1.96, -2.772, 0.0], [-5.881, -8.317, 0.0], [-5.881, 2.772, 0.0], [-9.802, -2.772, 0.0], [-5.881, -2.772, 0.0], [-3.921, -6.931, 0.0], [-3.921, -1.386, 0.0], [-7.841, -1.386, 0.0], [-7.841, 4.158, 0.0], [-7.841, -6.931, 0.0], [-11.762, -5.545, 1.96], [-3.921, -5.545, 1.96], [-7.841, -5.545, 1.96], [-7.841, 0.0, 1.96], [-3.921, 0.0, 1.96], [-1.96, -4.158, 1.96], [-1.96, 1.386, 1.96], [-5.881, 1.386, 1.96], [-9.802, -4.158, 1.96], [-5.881, -4.158, 1.96], [-9.802, -2.772, 3.921], [-1.96, -2.772, 3.921], [-5.881, -2.772, 3.921], [-5.881, 2.772, 3.921], [-5.881, -8.317, 3.921], [-7.841, 4.158, 3.921], [-3.921, -6.931, 3.921], [-7.841, -6.931, 3.921], [-7.841, -1.386, 3.921], [-3.921, -1.386, 3.921], [-7.836, -0.161, 6.086], [0.079, 0.007, 5.888], [-3.916, 0.035, 5.793], [-7.882, -5.533, 5.931], [-3.96, -5.432, 5.763], [-9.788, -4.065, 6.003], [-1.878, -4.264, 5.761], [-5.98, -4.075, 5.941], [-5.911, 1.38, 5.945], [-1.925, 1.343, 5.832], [-3.639, -1.52, 7.559], [-7.71, 4.06, 7.785], [-5.894, -8.239, 7.663], [-5.611, -0.352, 8.79], [-1.747, -2.966, 7.731], [-6.991, -3.147, 8.125], [-4.019, -5.146, 9.127], [-5.742, 2.627, 8.125], [-9.865, -2.796, 8.212], [-8.141, -0.927, 8.46], [-7.812, -6.871, 8.028], [-3.916, -6.934, 7.573], [-9.603, 0.937, 9.404], [-4.948, -2.931, 9.442], [-2.995, -0.518, 9.63], [-1.876, 1.722, 9.727], [-8.237, 5.166, 9.879], [-7.075, -0.314, 10.705], [-4.457, 1.549, 10.528], [-8.995, -2.205, 10.687], [-6.791, 2.92, 10.696], [-11.131, -3.644, 10.666], [-3.74, -4.244, 11.454], [-9.834, -5.84, 10.788], [-4.532, -6.703, 10.91], [-7.423, -6.642, 10.662], [-1.654, -2.416, 11.007], [-6.455, -3.565, 11.347], [-4.758, -1.223, 11.474], [-9.187, 0.461, 12.075], [-2.372, -0.05, 12.014], [-5.99, -8.512, 12.226], [-6.764, 1.306, 12.674], [-8.82, -4.329, 12.496], [-7.556, -1.652, 12.817], [-10.653, -1.508, 12.743], [-7.819, 4.736, 12.583], [-5.024, 3.615, 12.677], [-5.874, -5.608, 12.871], [-4.226, 0.947, 12.974], [-11.436, -3.85, 13.299], [-4.963, -2.958, 13.424], [-9.198, 2.427, 13.543], [-2.966, -1.497, 13.942], [-3.376, -4.705, 14.264], [-5.638, -0.64, 14.429], [-6.908, -3.726, 14.654], [-8.474, 0.099, 14.683], [-7.54, -6.432, 14.734], [-4.718, -7.346, 14.617], [-10.212, -5.517, 14.699], [-7.221, 2.956, 14.76], [-9.448, -2.736, 14.757], [-1.822, 1.075, 14.488], [-4.591, 2.034, 14.964], [-5.522, 3.826, 16.561], [-6.52, -8.25, 16.41], [-11.497, -3.657, 16.252], [-6.539, 1.0, 16.39], [-3.582, -0.016, 16.255], [-8.578, 4.713, 16.151], [-7.5, -1.76, 16.315], [-4.573, -2.694, 16.221], [-9.579, 2.031, 16.239], [-8.503, -4.588, 16.497], [-5.523, -5.43, 16.222], [-10.515, -0.807, 16.247], [-7.624, 2.904, 18.098], [-4.525, 1.861, 18.182], [-1.649, 0.944, 18.155], [-8.573, 0.137, 18.063], [-5.504, -0.897, 18.146], [-2.648, -1.772, 18.173], [-9.537, -2.656, 18.083], [-6.472, -3.624, 18.139], [-3.632, -4.494, 18.134], [-10.565, -5.438, 18.159], [-7.425, -6.39, 18.243], [-4.58, -7.297, 18.132], [-9.49, 1.907, 19.95], [-6.584, 1.007, 19.712], [-3.625, 0.068, 20.006], [-10.446, -0.834, 19.801], [-7.554, -1.742, 19.719], [-4.615, -2.686, 20.02], [-11.432, -3.613, 19.904], [-8.537, -4.504, 19.768], [-5.552, -5.439, 20.002], [-8.491, 4.684, 19.964], [-5.582, 3.789, 19.792], [-6.519, -8.255, 19.961], [-7.482, 2.804, 21.562], [-4.654, 1.938, 21.628], [-1.593, 0.967, 21.613], [-8.468, 0.023, 21.624], [-5.688, -0.788, 21.645], [-2.63, -1.792, 21.607], [-9.444, -2.665, 21.59], [-6.626, -3.551, 21.629], [-3.582, -4.598, 21.624], [-10.438, -5.442, 21.663], [-7.573, -6.333, 21.621], [-4.512, -7.312, 21.588], [-9.534, 1.863, 23.318], [-6.618, 1.088, 23.589], [-3.601, 0.038, 23.357], [-10.393, -0.902, 23.568], [-7.568, -1.755, 23.587], [-4.627, -2.675, 23.402], [-11.444, -3.519, 23.465], [-8.516, -4.44, 23.534], [-5.518, -5.461, 23.402], [-8.506, 4.584, 23.509], [-5.558, 3.79, 23.452], [-6.485, -8.275, 23.32]]}, "structure_relaxed_in_r2scan": {"lattice_angstrom": [[-7.841, 5.545, 0.0], [-3.921, -11.089, 0.0], [-3.817, -1.225, 42.349]], "species": ["Pd", "Pd", "Pd", "Pd", "Pd", "Pd", "Pd", "Pd", "Pd", "Pd", "Pd", "Pd", "Ge", "Si", "Ti", "Ti", "Ti", "Ti", "Ti", "Si", "Ti", "Ti", "Ti", "Si", "Si", "Ti", "Si", "Ge", "Ti", "Ti", "Ti", "Ge", "Si", "Ge", "Ge", "Pd", "Si", "Ge", "Ge", "Si", "Ge", "Ge", "Si", "Si", "Ge", "Si", "Ge", "Si", "Si", "Ge", "Si", "Si", "Ge", "Ge", "Si", "Ge", "Si", "Ge", "Si", "Si", "Ge", "Ge", "Ge", "Si", "Ge", "Si", "Si", "Si", "Si", "Si", "Si", "Ge", "Ge", "Ge", "Ge", "Ge", "Si", "Si", "Si", "Si", "Si", "Ge", "Ge", "Ge", "Ge", "Ge", "Si", "Si", "Si", "Si", "Si", "Ge", "Ge", "Ge", "Ge", "Ge", "Si", "Si", "Si", "Si", "Si", "Ge", "Ge", "Ge", "Ge", "Ge", "Si", "Si", "Si", "Si", "Si", "Ge", "Ge", "Ge", "Ge", "Ge", "Si", "Si", "Si", "Si", "Si", "Ge", "Ge", "Ge", "Ge", "Ge", "Si", "Si", "Si", "Si", "Si", "Ge", "Ge", "Ge", "Ge", "Ge", "Ge", "Ge", "Si", "Ge", "Si", "Ge", "Si", "Si", "Si", "Pd", "Ge", "Ge", "Si", "Si", "Si", "Ge", "Si", "Si", "Ti", "Ge", "Ge", "Ti", "Ti", "Si", "Ge", "Ge", "Ti", "Ge", "Ti", "Ge", "Si", "Ti", "Ti", "Ti", "Ti", "Ti", "Ti", "Ti", "Ti", "Si", "Si", "Ge", "Si", "Pd", "Pd", "Pd", "Pd", "Pd", "Pd", "Pd", "Pd", "Pd", "Pd", "Pd", "Pd", "Ti", "Ti", "Ti", "Ti", "Ti", "Ti", "Ti", "Ti", "Ti", "Ti", "Ti", "Ti", "Ti", "Ti", "Ti", "Ti", "Ti", "Ti", "Ti", "Ti", "Ti", "Ti", "Ti", "Ti", "Pd", "Pd", "Pd", "Pd", "Pd", "Pd", "Pd", "Pd", "Pd", "Pd", "Pd", "Pd", "Ti", "Ti", "Ti", "Ti", "Ti", "Ti", "Ti", "Ti", "Ti", "Ti", "Ti", "Ti", "Ti", "Ti", "Ti", "Ti", "Ti", "Ti", "Ti", "Ti", "Ti", "Ti", "Ti", "Ti"], "cartesian_positions_angstrom": [[-6.676, -4.142, -17.436], [-3.595, -5.211, -17.473], [-2.646, -2.488, -17.356], [-1.763, 0.368, -17.223], [-9.609, -3.352, -17.22], [-4.418, -8.023, -17.364], [-4.672, 1.256, -17.075], [-8.804, -0.528, -16.963], [-10.779, -6.071, -17.205], [-7.673, 2.208, -17.311], [-5.261, -1.604, -16.678], [-6.33, -6.549, -16.239], [-4.665, 3.817, -16.863], [-6.423, -8.9, -15.702], [-6.725, 0.27, -15.667], [-4.895, -4.276, -15.507], [-7.583, -2.593, -15.642], [-3.016, -6.771, -15.387], [-3.834, -9.657, -15.423], [-3.47, -2.231, -15.052], [-1.842, -4.16, -14.858], [-8.279, -5.363, -14.793], [-3.874, 0.182, -14.648], [-7.454, 2.554, -14.843], [-6.695, 4.721, -14.715], [-5.633, -6.86, -13.815], [-8.47, -0.734, -14.02], [-9.625, -3.169, -14.15], [-4.732, 2.983, -14.376], [-1.369, -1.309, -13.871], [-5.929, -1.546, -13.758], [-5.624, -9.724, -13.492], [-3.684, -5.176, -13.397], [-6.329, -4.187, -13.44], [-5.916, 0.971, -13.261], [-10.975, -4.87, -12.856], [-2.218, -3.231, -12.292], [-3.815, -1.283, -12.1], [-7.884, -6.729, -12.093], [-5.91, -8.194, -11.624], [-7.874, 4.063, -11.694], [-7.892, -1.408, -11.701], [-5.871, 2.762, -11.7], [-9.88, -2.821, -11.7], [-3.878, -6.838, -11.607], [-5.859, -2.765, -11.566], [-1.94, -4.072, -9.954], [-3.882, -0.082, -9.933], [-0.028, -0.058, -9.785], [-1.966, 1.367, -9.758], [-7.871, -5.569, -9.919], [-7.847, 0.052, -9.822], [-9.833, -4.21, -9.77], [-5.811, 1.336, -9.784], [-3.881, -5.483, -9.687], [-5.89, -4.197, -9.686], [-1.952, -2.77, -7.907], [-3.905, -1.391, -7.896], [-5.883, -8.312, -7.824], [-5.866, 2.754, -7.84], [-7.842, -6.932, -7.902], [-7.838, 4.144, -7.808], [-7.862, -1.354, -7.858], [-9.796, -2.782, -7.822], [-3.909, -6.94, -7.797], [-5.9, -2.739, -7.801], [-3.918, -0.014, -5.907], [-7.838, -5.55, -5.908], [0.004, -0.002, -5.868], [-3.916, -5.538, -5.863], [-7.848, 0.006, -5.881], [-5.883, -4.157, -5.869], [-5.874, 1.379, -5.877], [-1.962, -4.147, -5.913], [-1.964, 1.379, -5.874], [-9.795, -4.165, -5.87], [-5.881, -8.317, -3.921], [-5.881, -2.772, -3.921], [-9.802, -2.772, -3.921], [-1.96, -2.772, -3.921], [-5.881, 2.772, -3.921], [-3.921, -1.386, -3.921], [-7.841, -6.931, -3.921], [-7.841, 4.158, -3.921], [-3.921, -6.931, -3.921], [-7.841, -1.386, -3.921], [-3.921, -5.545, -1.96], [-3.921, 0.0, -1.96], [-7.841, 0.0, -1.96], [-11.762, -5.545, -1.96], [-7.841, -5.545, -1.96], [-1.96, 1.386, -1.96], [-5.881, -4.158, -1.96], [-9.802, -4.158, -1.96], [-1.96, -4.158, -1.96], [-5.881, 1.386, -1.96], [-1.96, -2.772, 0.0], [-5.881, -8.317, 0.0], [-5.881, 2.772, 0.0], [-9.802, -2.772, 0.0], [-5.881, -2.772, 0.0], [-3.921, -6.931, 0.0], [-3.921, -1.386, 0.0], [-7.841, -1.386, 0.0], [-7.841, 4.158, 0.0], [-7.841, -6.931, 0.0], [-11.762, -5.545, 1.96], [-3.921, -5.545, 1.96], [-7.841, -5.545, 1.96], [-7.841, 0.0, 1.96], [-3.921, 0.0, 1.96], [-1.96, -4.158, 1.96], [-1.96, 1.386, 1.96], [-5.881, 1.386, 1.96], [-9.802, -4.158, 1.96], [-5.881, -4.158, 1.96], [-9.802, -2.772, 3.921], [-1.96, -2.772, 3.921], [-5.881, -2.772, 3.921], [-5.881, 2.772, 3.921], [-5.881, -8.317, 3.921], [-7.841, 4.158, 3.921], [-3.921, -6.931, 3.921], [-7.841, -6.931, 3.921], [-7.841, -1.386, 3.921], [-3.921, -1.386, 3.921], [-7.858, -0.159, 6.078], [0.043, 0.038, 5.872], [-3.933, 0.088, 5.76], [-7.917, -5.526, 5.98], [-3.929, -5.46, 5.752], [-9.806, -4.029, 6.039], [-1.887, -4.248, 5.772], [-5.934, -4.162, 5.856], [-5.95, 1.393, 5.934], [-1.951, 1.37, 5.828], [-3.769, -1.419, 7.559], [-7.832, 4.112, 7.771], [-5.957, -8.245, 7.684], [-5.616, 0.033, 9.008], [-1.87, -2.922, 7.736], [-6.093, -2.562, 7.752], [-3.96, -5.224, 9.185], [-5.874, 2.714, 8.051], [-9.973, -2.768, 8.202], [-8.043, -1.029, 8.444], [-7.854, -6.873, 8.111], [-3.992, -6.939, 7.562], [-9.542, 0.844, 9.334], [-4.87, -3.091, 9.715], [-3.104, -0.4, 9.675], [-1.805, 1.759, 9.757], [-8.302, 5.17, 9.883], [-7.108, -0.663, 10.726], [-4.416, 1.9, 10.334], [-8.854, -2.411, 10.739], [-6.876, 2.922, 10.667], [-11.06, -3.694, 10.619], [-3.661, -4.365, 11.609], [-9.887, -5.873, 10.776], [-4.414, -6.806, 10.972], [-7.377, -6.554, 10.791], [-1.751, -2.407, 10.939], [-6.379, -3.691, 11.456], [-4.709, -1.16, 11.55], [-9.079, 0.386, 11.945], [-2.377, -0.183, 12.293], [-5.949, -8.534, 12.275], [-6.734, 1.231, 12.56], [-8.754, -4.484, 12.515], [-7.478, -1.795, 12.945], [-10.538, -1.538, 12.806], [-7.838, 4.687, 12.581], [-5.076, 3.622, 12.67], [-5.791, -5.712, 12.959], [-4.24, 1.105, 12.76], [-11.364, -3.889, 13.293], [-4.916, -2.935, 13.446], [-9.122, 2.338, 13.389], [-2.816, -1.646, 14.217], [-3.506, -4.748, 14.526], [-5.483, -0.61, 14.398], [-6.871, -3.854, 14.691], [-8.501, 0.049, 14.611], [-7.543, -6.521, 14.712], [-4.652, -7.435, 14.689], [-10.234, -5.582, 14.719], [-7.215, 2.859, 14.738], [-9.426, -2.833, 14.798], [-1.68, 0.98, 14.605], [-4.525, 1.95, 14.911], [-5.488, 3.753, 16.524], [-6.5, -8.296, 16.432], [-11.442, -3.713, 16.34], [-6.512, 0.932, 16.34], [-3.552, -0.024, 16.29], [-8.515, 4.637, 16.249], [-7.487, -1.802, 16.304], [-4.6, -2.727, 16.209], [-9.512, 1.946, 16.217], [-8.485, -4.647, 16.515], [-5.53, -5.528, 16.31], [-10.461, -0.897, 16.288], [-7.557, 2.796, 18.095], [-4.537, 1.818, 18.159], [-1.635, 0.907, 18.15], [-8.517, 0.07, 18.064], [-5.512, -0.926, 18.12], [-2.638, -1.842, 18.142], [-9.467, -2.716, 18.116], [-6.466, -3.648, 18.13], [-3.59, -4.544, 18.071], [-10.497, -5.524, 18.194], [-7.436, -6.447, 18.264], [-4.542, -7.356, 18.15], [-9.467, 1.864, 19.939], [-6.55, 0.943, 19.765], [-3.624, 0.028, 19.953], [-10.426, -0.864, 19.796], [-7.495, -1.783, 19.768], [-4.588, -2.718, 19.973], [-11.41, -3.676, 19.87], [-8.491, -4.56, 19.854], [-5.538, -5.47, 19.928], [-8.497, 4.631, 19.862], [-5.547, 3.711, 19.855], [-6.5, -8.318, 19.913], [-7.491, 2.794, 21.541], [-4.607, 1.88, 21.638], [-1.573, 0.917, 21.614], [-8.454, 0.006, 21.637], [-5.639, -0.834, 21.704], [-2.621, -1.801, 21.566], [-9.44, -2.696, 21.551], [-6.549, -3.6, 21.637], [-3.576, -4.619, 21.594], [-10.46, -5.496, 21.65], [-7.52, -6.408, 21.604], [-4.514, -7.358, 21.523], [-9.526, 1.868, 23.275], [-6.594, 1.077, 23.565], [-3.571, 0.02, 23.389], [-10.407, -0.929, 23.482], [-7.572, -1.806, 23.56], [-4.585, -2.722, 23.389], [-11.408, -3.559, 23.423], [-8.505, -4.508, 23.422], [-5.486, -5.54, 23.366], [-8.488, 4.551, 23.508], [-5.529, 3.756, 23.415], [-6.455, -8.305, 23.328]]}}], "notes_on_the_results": {"notes": ["in all of its cells the two crystals have mixed, so the interface isn't abrupt: the barrier there is that of the mixed layer found, and not of the contact's own crystal and face, and the interface energy includes the heat of that reaction, as far as this thin cell and short search let it go", "the search could add or remove atoms at the chemical potentials given, as if from a reservoir, and the interface energy includes what that gained; had the two crystals been their only source, with pure elements left over, the same cells would give 0.17 J/m², or less if those elements reacted in turn"]}, "run_times": ["structure search with the learned potential PET-MAD, 6 runs (130 to 251 atoms): 571 to 1,155 s each on 16 vCPUs (AMD EPYC, Intel Xeon).", "r²SCAN relaxation in our DFT code, 2 runs (176 to 200 atoms): 244 to 251 s each on 16 vCPUs (AMD EPYC).", "r²SCAN single point in our DFT code (200 atoms): 568 s on 60 vCPUs (Intel Xeon).", "r²SCAN single point in our DFT code, 2 runs (176 to 251 atoms): 181 to 317 s each on 60 vCPUs (AMD EPYC).", "r²SCAN relaxation in our DFT code (251 atoms): 626 s on 60 vCPUs (AMD EPYC)."]}